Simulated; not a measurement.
{"fragment": "CH3N(CH2)CH3", "formula": "C3H8N", "face": "Cu(111)", "about": "Part of a network of reactions for the thermal atomic layer deposition of Cu on itself. The slab was cut from the crystal at rev-vdW-DF2's lattice (a = 3.608 Å), and is 6.2 Å thick, with its lowest 50% of atoms held. In rev-vdW-DF2's tests of this slab with Cl, CO and an adatom, a finer k-mesh than the energies' moved an energy of adsorption by up to 0.02 eV (1.4%), a wider cell (where the site was the same) by 0.03 eV (2.2%), and more held layers by 0.04 eV (3.0%), where the percentages are of those energies' mean size.", "method": "Plane-wave PAW DFT. rev-vdW-DF2 made the structures and vibrations, from starts that learned potentials proposed, and r²SCAN+rVV10, optB88-vdW and RPBE are single points on those structures. optB88-vdW is close kin to rev-vdW-DF2, so their agreement shows little, and RPBE has no dispersion, so it binds large fragments too weakly. A star marks what is adsorbed. Each fragment is alone in its cell on a clean face, where a film that grows is crowded and rough. Energies are electronic, with no zero-point energy unless they say so. The slab is Cu64, with its lowest 32 atoms held, in a cell of 0.90 nm² by 22.5 Å, with a dipole correction. Its k-mesh is 2×2 shifted for structures and 4×4 shifted for energies, which are extrapolated from a Gaussian smearing of 0.2 eV. Each energy had a search for lower electronic states. rev-vdW-DF2's also tested for a magnet, and the other methods have spin only where it found one. Free molecules and solids were relaxed in rev-vdW-DF2 too, in cells and meshes of their own, and each method has one cutoff for them and the slab. Atoms count as bonded within 1.22 times the sum of their covalent radii plus 0.1 Å, and hollows of different stacking aren't told apart. Wavenumbers are with the slab held still, so by the reduced mass the stretch of a bond to one of its atoms is too low, by up to about half where that atom is much the lighter.", "search": "The learned potential PET-MAD relaxed 112 starts, which were made by docking it at random sites. It then tried 64 changes to the lowest. Another learned potential relaxed 144 more starts. DFT relaxed 3 of the proposed structures.", "known_errors": ["Against 9 binding energies of H, O and small molecules on Ru, Rh and Ir, derived from measurements, the mean absolute error was 0.33 eV (29% of the mean size) in rev-vdW-DF2, 0.49 (43%) in r²SCAN+rVV10, 0.33 (29%) in optB88-vdW and 0.29 (25%) in RPBE. In rev-vdW-DF2, all of them were too strong. RPBE's error is mostly that of NH₃ and two alkanes, which it binds too weakly or not at all. In rev-vdW-DF2, 7 differences between them of over 0.2 eV (0.61 on average) were 25% off, and 100% had the right sign. So rev-vdW-DF2 missed our pass mark (0.2 eV and 25%, with differences under 50% off and 85% right in sign). Trends between faces are barely tested. No measured case had a halogen, a precursor or a large ligand, or was on Mo or a compound.", "A random 75 early fragments were searched again, about three times as hard and from another seed. In rev-vdW-DF2 that found a state over 0.1 eV lower (3% of a mean formation energy) in 6 of them, by at most 0.8 eV. The larger ones among them had had about 50 to 65 starts on PET-MAD, where later ones have 112."], "formation_energy_eV": {"reaction": "3 CH4(g) + NH3(g) → CH3N(CH2)CH3* + 3.5 H2(g)", "rev-vdW-DF2": 2.75, "r²SCAN+rVV10": 3.02, "optB88-vdW": 2.66, "RPBE": 4.13, "range": "1.47 eV, 47% of their mean size (0.36 eV without RPBE)", "signs": "agree"}, "in_rev-vdW-DF2": {"bonded": "C to 1 Cu", "bonds_to_the_slab_Å": {"C1–Cu(s)": [2.18]}, "own_bonds_Å": {"C1–N4": 1.38, "N4–C5": 1.44, "N4–C9": 1.44}, "bader_charge_e": 0.13, "bader_charges_e": {"C1": 0.29, "N4": -1.05, "C5": 0.34, "C9": 0.34}, "work_function_eV": {"clean": 5.02, "with_it": 3.87}, "d_band_centre_of_the_bonded_atoms_when_clean_eV": -2.44, "largest_move_of_a_slab_atom_Å": 0.23, "wavenumbers_cm-1": "47 58 66 120 132 223 231 257 378 440 441 648 826 883 1026 1060 1073 1091 1099 1302 1323 1370 1389 1400 1409 1418 1438 1452 2642 2663 2983 2985 3007 3044 3046 3094", "poses_and_their_eV_above_it_on_the_structures_mesh": [["C to 1 Cu", 0.0], ["C to 1 Cu; N to 1 Cu", 0.06], ["C to 1 Cu; N to 1 Cu", 0.08]], "structure_Å": "C1 0.00 0.00 2.40; H2 -0.92 0.58 2.52; H3 0.91 0.59 2.52; N4 0.00 -1.16 3.15; C5 -1.21 -1.94 3.21; H6 -2.08 -1.28 3.29; H7 -1.18 -2.63 4.06; H8 -1.33 -2.54 2.27; C9 1.22 -1.93 3.20; H10 2.09 -1.27 3.30; H11 1.34 -2.52 2.25; H12 1.19 -2.64 4.04; Cu(s) 0.02 -0.25 0.23"}, "run_times": ["a search for a fragment's poses with the learned potential PET-MAD (76 atoms): 371 s on 16 vCPUs (AMD EPYC).", "relaxations with a learned potential, and not DFT (76 atoms): 19 s on one shared H100.", "rev-vdW-DF2 relaxation of a slab, 4 runs (64 to 76 atoms): 33 to 329 s each on 16 vCPUs (AMD EPYC, Intel Xeon).", "rev-vdW-DF2 single point on a slab, with a search for lower electronic states, 4 runs (64 to 76 atoms): 61 to 864 s each on 16 vCPUs (AMD EPYC, Intel Xeon).", "r²SCAN+rVV10 single point on a slab, with a search for lower electronic states, 2 runs (64 to 76 atoms): 156 to 164 s each on 16 vCPUs (AMD EPYC).", "optB88-vdW single point on a slab, with a search for lower electronic states, 2 runs (64 to 76 atoms): 51 to 126 s each on 16 vCPUs (AMD EPYC, Intel Xeon).", "RPBE single point on a slab, with a search for lower electronic states, 2 runs (64 to 76 atoms): 42 to 102 s each on 16 vCPUs (AMD EPYC, Intel Xeon).", "rev-vdW-DF2 force constants of an adsorbate by finite differences in the DFT code, 2 runs (76 atoms): 457 to 617 s each on 16 vCPUs (AMD EPYC)."]}